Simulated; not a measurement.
{"formula": "HfAl3", "space_group": "I4/mmm", "property": "relaxed structure and ground state", "method": {"name": "r²SCAN", "program": "VASP 6.6.1", "in_general": "The crystal is relaxed with density functional theory in VASP, a plane-wave PAW code, using r²SCAN, a meta-GGA functional, with spin. DFT starts from a learned potential's guess (PET-MAD or PET-OMat) where that lies near the starting structure, and from the starting structure too where the guess goes far. A few collinear magnetic orders are tried wherever a moment survives, and the relaxation keeps the starting symmetry unless such an order lowers it. All this is at 0 K, for perfectly ordered crystals, without zero-point energy, spin–orbit coupling, a Hubbard U or long-range dispersion forces. VASP gives the energies, forces and stresses, and our own optimiser moves the atoms and the cell, with the stress corrected for the finite cutoff.", "caveats": ["In tests, the formation energies of hafnium's oxides and nitrides differed by up to 0.07 eV per atom between programs that used the same functional."]}, "structure": {"cell": {"a": 3.973, "c": 17.054}, "sites": [["Hf", "4e", 0, 0, 0.1193], ["Al", "4c", 0, 0.5, 0], ["Al", "4d", 0, 0.5, 0.25], ["Al", "4e", 0, 0, 0.375]], "relaxed_in": "r²SCAN", "starting_structure": "a calculated one from the Materials Project", "before_relaxation": {"space_group": "I4/mmm", "cell": {"a": 3.97, "c": 17.086}, "sites": [["Hf", "4e", 0, 0, 0.1194], ["Al", "4c", 0, 0.5, 0], ["Al", "4d", 0, 0.5, 0.25], ["Al", "4e", 0, 0, 0.3751]]}}, "values": {"volume_Å3_per_atom": 16.83, "density_g_per_cm3": 6.4, "formation_energy_eV_per_atom": -0.44, "cohesive_energy_eV_per_atom": 4.75, "band_gap_eV": 0.0, "magnetic_order": "none"}, "notes_on_the_results": {"notes": ["Relaxed HfAl₃: space group I4/mmm, 8 atoms in the primitive cell, 16.83 Å³ per atom, 6.40 g/cm³", "Neighbours: Hf has 12 Al (4 at 2.81, 4 at 2.84 and 4 at 2.99 Å) [cuboctahedron]. Al1 has 8 Al (4 at 2.81 and 4 at 2.91 Å) and 4 Hf at 2.84 Å [cuboctahedron]. Al2 has 8 Al (4 at 2.81 and 4 at 2.91 Å) and 4 Hf at 2.99 Å [cuboctahedron]. Al3 has 4 Hf at 2.81 Å and 8 Al at 2.91 Å [cuboctahedron]. The shortest Hf–Hf distance is 3.97 Å.", "Formation energy: −0.440 eV per atom, from hcp Hf (space group P6_3/mmc) and fcc Al (space group Fm-3m).", "Cohesive energy: 4.75 eV per atom, from free atoms. The elements' own are Hf 6.43, Al 3.60. These all leave out spin–orbit coupling, which usually lowers a free atom's energy more than a bound one's, and so would probably lower the crystal's cohesive energy.", "Magnetism: no moments survive from a start with parallel spins.", "Band gap (r²SCAN): none, so it is a metal. The density of states at the Fermi level, averaged over about 0.1 eV, is 0.24 per eV per atom."]}, "run_times": {"this_calculation": ["The learned potential PET-MAD, first guess at the structure, which DFT may not use (8 atoms): 7 s on 4 vCPUs (AMD EPYC).", "VASP, r²SCAN single point, 2 runs (8 atoms): 76 s (400 k-points) and 2.1 min (75 k-points, spin-polarised, light settings) on 4 vCPUs.", "The learned potential PET-OMat, finite-difference Hessian to precondition DFT's relaxation, 2 runs (8 atoms): 8 to 11 s each on 4 vCPUs (AMD EPYC).", "VASP, r²SCAN relaxation (8 atoms, 144 k-points, 2 steps): 2.0 min on 4 vCPUs (AMD EPYC).", "VASP, r²SCAN relaxation (8 atoms, 400 k-points, 2 steps): 60 s on 16 vCPUs (AMD EPYC).", "VASP, r²SCAN single point with band energies (8 atoms, 400 k-points, bands at 87 k-points): 2.4 min on 4 vCPUs (AMD EPYC).", "Together these used 49 vCPU-minutes."]}}